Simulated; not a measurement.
{"property": "XPS core-level shifts at a defect", "host": "orthorhombic Si₂N₂O", "formula": "Si2N2O", "space_group": "Cmc2_1", "defect": "B on a site of Si next to P on a site of Si", "symbol": "B_Si–P_Si(0)", "charge": 0, "series": ["Core-level shifts of B in orthorhombic Si₂N₂O", "Core-level shifts of P in orthorhombic Si₂N₂O", "Core-level shifts of the host's atoms around a guest on a site of Si next to P on a site of Si in orthorhombic Si₂N₂O"], "method": "Every value is calculated by DFT, and not measured, in the plane-wave PAW program VASP 6.6.1. The cell has 160 sites, on a lattice from r²SCAN in our DFT code, with one mean-value k-point, a cutoff of 410 eV and the PAW files B_GW, N, O, P_GW and Si_GW. The start is the lowest state of this charge in an earlier search of many sites, shapes and spins, in r²SCAN and HSE06. Its relaxation is in the meta-GGA r²SCAN, as a closed shell. That state's bonds, charges and core levels are used to choose at most three atoms, within 5.5 Å of the defect. On that structure, r²SCAN, the screened hybrid HSE06 and the GGA PBEsol give each one's binding energy as the difference of two total energies (ΔSCF), without and with a whole core hole. Its electron leaves the cell, the valence electrons relax, and the atoms and the other core electrons are held. The hole has no spin, and there is no spin–orbit coupling. Such an energy holds a constant of the PAW file, so only its shift is given, from a reference in the same supercell. Our own code aligns each cell with the perfect one by its far atoms' core levels, and takes out the potential of a charged defect's images, as Kumagai and Oba's point charges (Phys. Rev. B 89, 195205) in the crystal's calculated static permittivity. Bader charges are from critic2, with the smooth valence density summed in the whole density's basins, so they can differ from all-electron ones. The warm-ups start from neutral atoms' density, which in a charged cell draws a harmless warning from VASP's mixer (BRMIX).", "definitions": "A positive shift is to a higher binding energy. It's that between two peaks of one sample, with one Fermi level, in the limit of few defects. A defect that moves the Fermi level also moves all the peaks together, which isn't counted. A charged defect's own potential is counted, with no screening by free carriers or by a nearby defect of the other sign. The initial-state part is from the Kohn–Sham core level in the ground state, and the screening part is the rest, which is negative where the electrons screen the hole better than at the reference. The final state is the one that an SCF with a closed shell reached, and there are no satellites, widths or intensities. Few atoms lie beside a dilute defect, so a shift doesn't show that its peak could be seen. A small v is a vacancy.", "lab_check": "This method missed its lab check, whose mark was a mean miss of 25%. On 36 shifts of a host's atom with one or two known bonds changed, r²SCAN's mean miss was 0.63 eV, or 56% of the measured shifts' mean size (59% in HSE06 and 52% in PBEsol). Of the 34 that were measured at 0.3 eV or more, it gave 33 the right sign and 1 almost no shift, but it gave the smaller shift of Si–H in silicon the wrong sign. All are lines of O, C, Si, Ge or As, so no metal's line was checked, and none was measured at a lone defect in a bulk crystal. They are of the same bond at a surface, at an interface or in a film, where its strain, screening and charge differ. Our shift was too large in 13 of the 14 where our defect was charged (mostly O–H), and too small in 15 of the 22 where it was neutral. On 6 shifts between two forms of a guest, mostly in heavily doped or implanted samples, r²SCAN's mean miss was 2.55 eV (89%), with every sign right. Most of that miss is from two shifts in SiO₂ between forms of opposite charge, which it made about 2.5 times too large.", "known_error": "In our tests in r²SCAN, a cell about twice as large moved 35 shifts at 16 charged defects by a mean 0.02 eV (1.5% of their mean size) and at most 0.08, and 12 shifts at 6 neutral ones by a mean 0.04 eV (6%) and at most 0.15, at a deep defect in silicon. A cutoff of 600 eV with harder PAW files for the light elements moved 20 shifts by a mean 0.01 eV (0.7%). Like atoms' core levels in the perfect cells differ by up to 0.04 eV, and mostly by under 0.01, so a shift of under 0.1 eV means little. Searching 61 defects again, with three times the random moves, found a lower state at 7 of their 183 stable charges (4%).", "notes": ["In our test on one pair of gas molecules, the frozen core of this PAW file for B made the B 1s shift 7% larger than all-electron ΔSCF's in PySCF.", "In our tests on a few gas molecules, the frozen core of this PAW file for P made P 2p shifts about 8% larger than all-electron ΔSCF's in PySCF."], "lines": [{"line": "B 1s", "atom": "B1", "which": "the defect's own B", "neighbours_in_r²SCAN": "3 N at 1.48 to 1.49 Å", "Bader_charge_in_r²SCAN_e": 2.25, "against": "the line of B_Si(-1) in the same crystal", "shift_eV": {"r²SCAN": 0.3, "HSE06": 0.36, "PBEsol": 0.23}, "agreement_between_methods": "The three methods agree on the sign. They span 0.13 eV, or 44% of their mean size.", "parts_in_r²SCAN_eV": {"initial_state": 0.45, "screening": -0.15}, "alignment_and_images_included_in_r²SCAN_eV": 0.53, "reference_sites_in_r²SCAN": [{"neighbours": "1 O at 1.48 Å and 3 N at 1.60 to 1.61 Å", "Bader_charge_e": 2.29}]}, {"line": "P 2p", "atom": "P2", "which": "the defect's own P", "neighbours_in_r²SCAN": "1 O at 1.48 Å and 3 N at 1.68 Å", "Bader_charge_in_r²SCAN_e": 3.52, "against": "the line of P_Si(+1) in the same crystal", "shift_eV": {"r²SCAN": -1.9, "HSE06": -1.93, "PBEsol": -1.84}, "agreement_between_methods": "The three methods agree on the sign. They span 0.09 eV, or 5% of their mean size.", "parts_in_r²SCAN_eV": {"initial_state": -1.97, "screening": 0.07}, "alignment_and_images_included_in_r²SCAN_eV": -0.61, "reference_sites_in_r²SCAN": [{"neighbours": "1 O at 1.56 Å and 3 N at 1.64 to 1.65 Å", "Bader_charge_e": 3.56}]}, {"line": "O 1s", "atom": "O3", "which": "the O whose bonds the defect changes most, or one of several such, which is on or near a site of its own, 1.5 Å from the nearest part of the defect", "neighbours_in_r²SCAN": "1 P at 1.48 Å", "Bader_charge_in_r²SCAN_e": -1.48, "against": "the line of O in the perfect crystal", "shift_eV": {"r²SCAN": -1.55, "HSE06": -1.55, "PBEsol": -1.48}, "agreement_between_methods": "The three methods agree on the sign. They span 0.07 eV, or 5% of their mean size.", "parts_in_r²SCAN_eV": {"initial_state": -1.27, "screening": -0.28}, "alignment_and_images_included_in_r²SCAN_eV": -0.07, "reference_sites_in_r²SCAN": [{"neighbours": "2 Si at 1.63 Å", "Bader_charge_e": -1.64}]}], "structure_in_r²SCAN": {"shape": "One B lies 0.56 Å from a 4-fold site of Si, with 3 N at 1.48 to 1.49 Å. One P lies on a 4-fold site of Si, with 1 O at 1.48 Å and 3 N at 1.68 Å. Those two atoms are 3.70 Å apart.", "largest_force_eV_per_Å": 0.03, "triplet_above_the_closed_shell_at_this_structure_and_k_point_eV": 6.02, "nearest_and_most_shifted_atoms": {"columns": "atom, x, y and z (Å from the defect's middle), Bader charge (e), and initial-state shift (eV; B 1s, N 1s, O 1s, P 2p and Si 2p) from its own site in the perfect crystal, or for one of the defect's own atoms from its reference", "rows": ["B1 1.847 -0.057 -0.024 +2.25 +0.45", "P2 -1.847 0.057 0.024 +3.52 -1.97", "O3 -0.425 0.374 0.282 -1.48 -1.27", "N4 2.262 1.170 0.699 -2.26 -0.06", "N5 1.815 -0.122 -1.508 -2.26 -0.17", "N6 1.807 -1.357 0.710 -2.27 -0.18", "N7 -2.275 -0.109 -1.588 -2.24 +0.64", "N8 -2.280 -1.404 0.733 -2.25 +0.56", "N9 -2.843 1.224 0.721 -2.24 +0.59", "Si10 2.623 -2.697 0.001 +3.12 -0.20", "Si11 2.609 1.133 -2.386 +3.12 -0.19", "Si12 2.593 1.108 2.394 +3.12 -0.13", "Si13 1.337 -1.568 -2.334 +3.13 -0.07", "Si14 1.328 -1.556 2.354 +3.13 -0.08", "Si15 2.577 2.731 -0.001 +3.12 -0.10", "Si16 -1.824 -1.591 2.405 +3.13 +0.17", "Si17 -1.829 -1.604 -2.394 +3.13 +0.20", "Si18 -3.160 1.122 2.433 +3.12 +0.21", "N19 2.233 2.653 -1.676 -2.31 -0.20"]}, "references": {"B_Si(-1)": "One B lies on a 4-fold site of Si, with 1 O at 1.48 Å and 3 N at 1.60 to 1.61 Å.", "P_Si(+1)": "One P lies on a 4-fold site of Si, with 1 O at 1.56 Å and 3 N at 1.64 to 1.65 Å."}, "primitive_cell_Å": ["0.0000 0.0000 4.8559", "4.4423 2.7505 0.0000", "-4.4423 2.7505 0.0000"], "supercell_matrix": [[-2, 2, 1], [-2, -2, -1], [0, -2, 1]], "nearest_image_Å": 13.5}, "run_times": ["r²SCAN relaxation in VASP, with core levels and a triplet's single point, 3 runs (160 atoms): 730 to 1,324 s each on 16 vCPUs (AMD EPYC).", "r²SCAN relaxation of the perfect cell in VASP, with core levels (160 atoms): 292 s on 16 vCPUs (AMD EPYC).", "r²SCAN single point in VASP, and its Bader charges in critic2, 4 runs (160 atoms): 272 to 437 s each on 16 vCPUs (AMD EPYC).", "r²SCAN single points without a core hole and with each, in VASP, from a semilocal warm-up, 5 runs (160 atoms): 329 to 1,144 s each on 16 vCPUs (AMD EPYC).", "HSE06 single point without a core hole, in VASP, from a semilocal warm-up, 4 runs (160 atoms): 544 to 838 s each on 16 vCPUs (AMD EPYC, Intel Xeon).", "HSE06 single point with a core hole, in VASP, from a semilocal warm-up, 7 runs (160 atoms): 562 to 918 s each on 16 vCPUs (AMD EPYC, Intel Xeon).", "PBEsol single points without a core hole and with each, in VASP, from a semilocal warm-up, 5 runs (160 atoms): 149 to 400 s each on 16 vCPUs (AMD EPYC, Intel Xeon).", "PBEsol single point without a core hole, in VASP, from a semilocal warm-up (160 atoms): 70 s on 16 vCPUs (AMD EPYC)."]}